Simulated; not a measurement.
{"formula": "BaSbO(BO3)", "space_group": "Pnma", "property": "Seebeck coefficient against doping and temperature", "of": {"carriers": "holes"}, "method": {"name": "Boltzmann equation at a constant relaxation time, on HSE06's bands with spin–orbit coupling, as our own script fitted them to its levels and r²SCAN's", "program": "The DFT code and BoltzTraP2 26.3.1", "known_error": "In our only tests with gaps over 1 eV in r²SCAN, on three oxides and TiCoSb, whose gaps reach 2.2 eV, it fell short of all 14 measured coefficients, typically by a third. Our checks add no k-points between the lines that a note describes, so a value can occasionally be off by several times what they show, above all where many bands cross near an edge, as in a supercell."}, "notes": ["Each mass is that of one parabolic band with as many holes and the same conductivity or Seebeck coefficient.", "While one sign of carrier conducts, the coefficient depends on how the relaxation time changes with energy, and not on its length. The second set of values has scattering in proportion to the density of states, which in doped crystals missed measurements by more, nearly always falling short, and sometimes had the wrong sign.", "Doping only moves the Fermi level in the static crystal's bands, which is crude at 10²¹ per cm³. Phonon drag and polarons are left out, and whether the crystal can be so doped or so heated isn't calculated.", "The remaining notes are on the crystal's structure and ground state.", "The gap in r²SCAN is typically 20 to 30% too narrow, by our tests."], "caution": "Some of these results are doubtful; see the notes after them.", "structure": {"cell": {"a": 8.662, "b": 5.076, "c": 9.824}, "sites": [["Ba", "4c", 0.0063, 0.25, 0.1883], ["Sb", "4c", 0.1964, 0.25, 0.5523], ["B", "4c", 0.298, 0.25, 0.9511], ["O", "4c", 0.3036, 0.25, 0.0908], ["O", "4c", 0.4132, 0.25, 0.5802], ["O", "8d", 0.2061, 0.5101, 0.3856]], "relaxed_in": "r²SCAN", "starting_structure": "a guess, made by putting other elements into another crystal's structure, and relaxing or resizing it with learned potentials"}, "values": {"net_doping_per_cm3": [1e+18, 1e+19, 1e+20, 1e+21], "seebeck_coefficient_microvolt_per_K": {"300 K": [745, 547, 348, 146], "600 K": [786, 587, 388, 186], "900 K": [806, 607, 408, 206]}, "seebeck_coefficient_with_scattering_by_density_of_states_microvolt_per_K": {"300 K": [752, 554, 355, 155], "600 K": [802, 604, 405, 205], "900 K": [824, 625, 426, 225]}, "seebeck_coefficient_by_axis_microvolt_per_K": {"a": {"300 K": [706, 508, 308, 101], "600 K": [732, 534, 334, 126], "900 K": [746, 548, 348, 140]}, "b": {"300 K": [749, 550, 352, 149], "600 K": [789, 591, 392, 190], "900 K": [808, 610, 411, 209]}, "c": {"300 K": [716, 517, 318, 112], "600 K": [748, 549, 350, 145], "900 K": [null, null, null, null]}}, "conductivity_over_relaxation_time_1e18_per_ohm_m_s": {"300 K": [0.014, 0.14, 1.4, 13], "600 K": [0.013, 0.13, 1.3, 12], "900 K": [0.012, 0.12, 1.2, 11]}, "conductivity_over_relaxation_time_by_axis_1e18_per_ohm_m_s": {"a": {"300 K": [0.0026, 0.026, 0.26, 2.1], "600 K": [0.0017, 0.017, 0.16, 1.4], "900 K": [0.0012, 0.012, 0.11, 0.96]}, "b": {"300 K": [0.037, 0.37, 3.7, 37], "600 K": [0.035, 0.35, 3.5, 35], "900 K": [0.033, 0.33, 3.3, 32]}, "c": {"300 K": [0.0012, 0.012, 0.12, 1.0], "600 K": [0.00085, 0.0085, 0.084, 0.73], "900 K": [null, null, null, null]}}, "fermi_level_below_the_valence_band_top_eV": {"300 K": [-0.17, -0.11, -0.05, 0.02], "600 K": [-0.38, -0.26, -0.14, 0.0], "900 K": [-0.6, -0.42, -0.24, -0.04]}, "conductivity_mass_in_electron_masses": {"300 K": [2.1, 2.1, 2.1, 2.1], "600 K": [2.2, 2.2, 2.2, 2.3], "900 K": [2.4, 2.4, 2.4, 2.5]}, "seebeck_mass_in_electron_masses": {"300 K": [7.0, 7.0, 6.9, 5.9], "600 K": [4.8, 4.8, 4.8, 4.3], "900 K": [3.7, 3.7, 3.7, 3.4]}, "highest_power_factor_over_relaxation_time_1e10_W_per_m_K2_s": {"300 K": 30, "600 K": 43, "900 K": 48}, "doping_at_that_power_factor_per_cm3": {"300 K": 7e+20, "600 K": 1e+21, "900 K": 1e+21}, "seebeck_coefficient_at_that_power_factor_microvolt_per_K": {"300 K": 180, "600 K": 186, "900 K": 206}, "gap_of_these_bands_eV": 4.82}, "ground_state": {"method": "r²SCAN", "program": "dft", "energy_above_hull_meV_per_atom": 0, "magnetic_order": "none"}, "notes_on_the_results": {"notes": ["The bands are r²SCAN's, corrected by a fit to HSE06's own levels at 36 k-points. Near the edges the fit misses a point that is left out of it by about 4 meV, on average.", "The bands have a gap of 4.82 eV, against a gap of 4.06 eV in r²SCAN with spin–orbit coupling.", "Within 0.3 eV of their top, the valence bands have maxima at the zone-boundary point k = (0.5, 0.5, 0) (one valley, shared by 4 bands). Here k is in the reciprocal axes of the conventional cell. Valleys with a barrier of under 15 meV between them count as one. Where two bands cross, the interpolation can make the crossing look like a valley.", "The sums count the calculated bands' states within 1.2 eV of the band edges, with BoltzTraP2's limit on the Fermi function's argument (fd._FD_XMAX) set to 60. For the second set, our script finds the mean squared velocity at each energy in bins of 0.005 meV, on up to eight randomly shifted k-meshes.", "BoltzTraP2 interpolated the bands from 526 k-points that symmetry leaves distinct, and misses further points near the edges by about 1 meV. The crystal's lattice planes lie up to 9.8 Å apart, so each k-point near a band edge was put on a line of 12 across the zone, at right angles to those planes. As a check, the sums were repeated with lines of half as many, and with a Fourier series that is smoother from one line to the next, each time with other random shifts. That changes the given tables of Seebeck coefficients and conductivities by 2% or less, with a coefficient's size taken as at least 86 μV/K and at most 500. The values along an axis are null wherever it conducts under 2% as well as the best, since the fit's errors of a few meV can exceed the bands' own dispersion along it.", "The values without an axis are for grains of all orientations side by side. It can conduct under 5% as well along a and along c as it does at best, so the coefficient there is of little use.", "The highest power factor is sought among the dopings of 10¹⁷ to 10²¹ per cm³ that give the coefficient the carriers' own sign, and leave the Fermi level within 0.5 eV of the gap. At 600 and 900 K it is still rising at one of those limits."]}, "run_times": {"this_property": ["r²SCAN+SOC single point with band energies, 7 runs (28 atoms, 24 k-points): from 30 s (bands at 6 k-points) to 2.3 min (bands at 55 k-points) on 16 vCPUs (Intel Xeon), summing to 8.8 min.", "Gaussian-process model of a hybrid's correction to the bands, 3 runs: 2 to 3 s each on 4 vCPUs (AMD EPYC), summing to 7 s.", "HSE06+SOC single point with band energies, 3 runs (28 atoms, 8 k-points, light settings): from 2.4 min to 4.7 min (both of those: bands at 9 k-points) on 32 vCPUs (Intel Xeon), summing to 11 min.", "r²SCAN+SOC single point with band energies, 4 runs (28 atoms, 24 k-points, bands at 70 k-points): 69 to 98 s each on 16 vCPUs (Intel Xeon), summing to 5.3 min.", "BoltzTraP2, band interpolation and Boltzmann transport, 3 runs (28 atoms, 13 bands): from 16 s (400 irreducible k-points) to 20 s (526 irreducible k-points) on 4 vCPUs (AMD EPYC), summing to 54 s.", "BoltzTraP2, band interpolation and search for valleys (28 atoms, 13 bands, 252 irreducible k-points): 5 s on 4 vCPUs (AMD EPYC).", "Together these used 9.5 vCPU-hours."]}}